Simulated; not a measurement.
{"formula": "Gd2O2Se", "space_group": "P-3m1", "property": "Mössbauer parameters", "of": {"nucleus": "155Gd"}, "method": {"name": "r²SCAN", "program": "dft", "known_error": "In our tests its isomer shifts missed 17 measured ones by 0.02 mm/s on average, of a range of 0.7."}, "notes": ["The parameters are for atoms at rest. Velocities are for the γ ray of 86.5 keV. The coupling is eQVzz, for the ground level's tabulated quadrupole moment Q of +1270 mb (Stone, IAEA, INDC(NDS)-0833, 2021).", "The isomer shift is against a source in SmPd₃, from the density at the nucleus by a straight line that is fitted to the measured shifts of 17 sites. Thirteen of those sites are in closely related silicides, and none is in an oxide. In our tests on three metals, Vzz was 0.4 to 1.6 times the measured one.", "Spin–orbit coupling is left out, which can move the gradients at and beside Gd. In our tests it moved some heavy elements' by next to nothing, and Bi's in Bi₂Se₃ by over half.", "The gradients are those of the magnetic state, whose order, uneven filling of the orbitals or slight distortion can give a site a gradient or an asymmetry that the structure's symmetry forbids.", "The remaining notes are on the crystal's structure and ground state.", "The gap in r²SCAN is typically 20 to 30% too narrow, by our tests.", "r²SCAN can choose the wrong magnetic order, or give one to a crystal that really has none."], "caution": "The crystal's structure or ground state is in some doubt; see the notes after the results.", "structure": {"cell": {"a": 3.891, "c": 6.878}, "sites": [["Gd", "2d", "1/3", "2/3", 0.2898], ["O", "2d", "1/3", "2/3", 0.6251], ["Se", "1a", 0, 0, 0]], "relaxed_in": "r²SCAN", "starting_structure": "a measured one from the Crystallography Open Database"}, "values": {"sites": {"Gd": {"isomer_shift_mm_per_s": 0.52, "quadrupole_coupling_mm_per_s": -0.33, "Vzz_1e21_V_per_m2": -0.75, "asymmetry": 0.01, "Vzz_axis": "along c (towards a neighbouring O)"}}}, "ground_state": {"method": "r²SCAN", "program": "dft", "energy_above_hull_meV_per_atom": 0, "magnetic_order": "antiferromagnetic"}, "notes_on_the_results": {"notes": ["No hyperfine field is given, since in our tests at Eu and Gd its contact part was 3 to 8 times the whole measured field.", "The remaining notes are on the crystal's structure and ground state.", "Learned potentials relaxed some other structures of this formula and put them higher, and DFT didn't calculate them, so one may still be lower."]}, "run_times": {"this_property": ["r²SCAN single point with electric field gradients (10 atoms, 288 k-points, spin-polarised): 20 s on 16 vCPUs (AMD EPYC)."]}}